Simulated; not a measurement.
{"formula": "Zr8Cu", "space_group": "I4/mmm", "property": "optical response and colour of a metal", "method": {"name": "r²SCAN", "program": "dft", "known_error": "In our tests on 21 metals, its reflectance near 633 nm missed the measured one by 4 percentage points in the median, but by 19 to 28 in copper, TiN and AuAl₂, and in an earlier test by 38 in VN."}, "notes": ["The spectrum is that of independent particles, without local fields or spin–orbit coupling. The free electrons' damping isn't calculated, but taken as 0.1 eV. The transitions between bands are smeared by 0.1 eV, and their lifetimes, which would smooth peaks and dips, are left out.", "A reflectance is a flat surface's at normal incidence, and the colour is that of its mirror reflection in daylight. They and ε are means over polarisations. The film is free-standing and has that mean ε, and the sunlight is AM1.5G. The sphere is far smaller than the wavelength, and a value for a range is a mean over photon energy. The dip is the lowest clear local minimum from 390 to 750 nm, and its place is only rough.", "The lowest plasmon is taken as the first energy at which ε₁ rises through zero with an ε₂ under 2, or under 5 if that zero is sharp. The strongest peak of energy loss can lie far higher. Over 8 eV ε₁ often grazes zero, so the plasmon can be many eV wide, and another zero could have counted. Its energy hasn't been tested against measurement."], "structure": {"cell": {"a": 9.537, "c": 4.333}, "sites": [["Zr", "8h", 0.3362, 0.3362, 0], ["Zr", "8i", 0.3308, 0, 0], ["Cu", "2a", 0, 0, 0]], "relaxed_in": "r²SCAN", "starting_structure": "a calculated one from the Alexandria database"}, "values": {"unscreened_plasma_energy_of_free_electrons_eV": 2.95, "least_unscreened_plasma_energy_over_polarisations_eV": 2.87, "polarisation_of_plasmon_and_onset": "none, as they are those of the mean ε", "lowest_plasmon_eV": 16.32, "interband_onset_eV": null, "reflectance_percent": {"450 nm": 55, "550 nm": 54, "633 nm": 62, "650 nm": 64}, "permittivity_at_633_nm": {"ε1": -7.8, "ε2": 18}, "dip_in_reflectance": {"wavelength_nm": 530, "reflectance_percent": 53}, "interband_ε2": {"0.5 eV": 116, "0.75 eV": 74, "1 eV": 59, "1.25 eV": 37, "1.5 eV": 27, "2 eV": 18, "3 eV": 17, "5 eV": 7.3}, "plasmonic_quality_−ε1/ε2_at_633_nm": 0.42, "colour_CIELAB": {"L*": 79, "a*": 5, "b*": 1, "C*": 5}, "sunlight_absorbed_by_an_opaque_piece_percent": 34, "daylight_through_a_10_nm_film_percent": 25, "width_of_hyperbolic_range_eV": 0.0, "absorption_of_a_small_sphere_in_water_um2_per_um3": {"400 to 700 nm": 15, "700 to 1350 nm": 3.9}, "mean_interband_ε2_from_800_to_2500_nm": 57}, "ground_state": {"method": "r²SCAN", "program": "dft", "energy_above_hull_meV_per_atom": 127, "magnetic_order": "none"}, "notes_on_the_results": {"notes": ["The free electrons' plasma energy is 2.95 eV (2.9 across c and 3.1 along c). With the transitions between bands, the lowest plasmon lies at 16.32 eV, where the mean ε₁ rises through zero and ε₂, with the free electrons' part, is 0.52.", "The mean ε₂ of the transitions between bands is already over 1 at 0.3 eV, the lowest energy that is looked at, so no onset is given. A clear window, in which it stays under 1 just above the plasmon, is looked for only where the plasmon lies under 5 eV.", "At 633 nm, depending on the polarisation, it reflects 63% across c and 60% along c, a contrast of 3 points.", "The absorption of a small sphere of it in water has no strong, clear peak between 0.5 and 5 eV, but rises to 70 μm² per μm³ by 5 eV. The sphere's plasmon needs ε₁ near −3.5 and a small ε₂."]}, "run_times": {"this_property": ["r²SCAN single point with independent-particle optics (9 atoms, 320 k-points, 80-point k-mesh for the optics, 155 bands, k·p interpolation between the k-points): 59 s on 4 vCPUs (AMD EPYC)."]}}